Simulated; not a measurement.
{"formula": "AmB2O4Cl", "space_group": "P-1", "property": "effective masses", "method": {"name": "r²SCAN without spin–orbit coupling or phonons, as the bare bands' conductivity masses, averaged over each edge's carriers at 300 K", "program": "The DFT code and BoltzTraP2 26.3.1"}, "notes": ["A carrier's mass is the harmonic mean over directions.", "The distance to the next band is the least at one k-point, among the states within 0.1 eV of the edge.", "A density-of-states mass is that of one band with both spins which would hold as many carriers.", "The moments are held in their order, which a real crystal may have lost at 300 K. Another order, even of nearly the same energy, can halve or double a heavy mass.", "Values are capped at 50 mₑ. A heavier mass is only rough, and the interpolation's noise can make it far too light.", "In reality an actinide's 5f bands are much changed by spin–orbit coupling and by correlation, which are left out, so the figures for any edge that is made of them are only a rough guide.", "Coordinates of k are in the reciprocal axes of the conventional cell.", "The remaining notes are on the crystal's structure and ground state.", "Nearly all the compounds of Am from which the hull is built are copies of like elements' compounds, so a missing competing phase is likelier than usual.", "A partly filled 5f shell has several states in r²SCAN, and a calculation can end in one that is up to 0.1 eV per atom above the lowest, with another gap and another ranking of the magnetic orders. In our tests against measurement, r²SCAN bound trivalent americium too weakly, by about 0.8 eV for each Am atom, and tetravalent by 0.4. So it can make americium divalent where it really isn't.", "The ground state's moments on americium are the spins alone, without the orbital moments that spin–orbit coupling brings. In trivalent americium, the usual kind, the orbital moment cancels the spin, so americium may really have no moment.", "r²SCAN puts the filled 5f levels of americium too high and the empty ones too low, so the real gap may be much wider than r²SCAN's, as it was by 1.5 to 2 eV in our tests of three dioxides.", "With spin–orbit coupling a gap in r²SCAN is usually too narrow, so it needn't be nearer the real one than the gap without.", "r²SCAN can choose the wrong magnetic order, or give one to a crystal that really has none."], "caution": "Some of these results are doubtful; see the notes after them.", "structure": {"cell": {"a": 4.189, "b": 6.533, "c": 8.037, "alpha": 82.52, "beta": 87.98, "gamma": 71.72}, "sites": [["Am", "2i", 0.2108, 0.0369, 0.2204], ["B", "2i", 0.1733, 0.3457, 0.8515], ["B", "2i", 0.431, 0.4388, 0.1967], ["O", "2i", 0.093, 0.4646, 0.1737], ["O", "2i", 0.169, 0.1473, 0.9185], ["O", "2i", 0.369, 0.7648, 0.7843], ["O", "2i", 0.4886, 0.3697, 0.8163], ["Cl", "2i", 0.1366, 0.2037, 0.5422]], "relaxed_in": "r²SCAN", "starting_structure": "a guess, made by putting other elements into another crystal's structure, with its cell estimated from like compounds, by learned potentials and a fit to DFT's volumes"}, "values": {"electron_mass_mₑ": 30, "electron_masses_by_direction_mₑ": {"at 16° from the normal to the ac plane": 18, "at 15° from a": 33, "at 6° from the normal to the ab plane": "over 50"}, "electron_density_of_states_mass_mₑ": 15, "effective_density_of_conduction_states_at_300_K_per_cm3": 1.4e+21, "conduction_bottom_at": "zone-boundary point k = (0, 0, 0.5)", "distance_to_the_next_conduction_band_of_its_spin_eV": 0.0, "distance_to_the_conduction_bottom_of_the_other_spin_eV": 2.52, "hole_mass_mₑ": 27, "hole_masses_by_direction_mₑ": {"at 13° from c": 19, "at 13° from the normal to the bc plane": 24, "at 10° from b": "over 50"}, "hole_density_of_states_mass_mₑ": 16, "effective_density_of_valence_states_at_300_K_per_cm3": 1.6e+21, "valence_top_at": "near k = (0.04, 0.16, −0.08)", "distance_to_the_next_valence_band_of_its_spin_eV": 0.01, "distance_to_the_valence_top_of_the_other_spin_eV": 1.11}, "ground_state": {"method": "r²SCAN", "program": "dft", "energy_above_hull_meV_per_atom": 16, "magnetic_order": "ferromagnetic", "kind_of_order_is_decided_in_this_method": false}, "notes_on_the_results": {"notes": ["Electrons, whose edge lies at the zone-boundary point k = (0, 0, 0.5): 18.4 mₑ at 16° from the normal to the ac plane, 33.1 at 15° from a and 65 at 6° from the normal to the ab plane, with a harmonic mean of 30.0. Their density-of-states mass, that of one band with both spins which would hold as many carriers as all their valleys do, is 14.5 mₑ. At the edge's own wavevector, the next band of its spin lies 0.01 eV higher. Among the states within 0.1 eV of the edge, that vertical distance falls to zero. The other spin's edge lies about 2.52 eV higher.", "Holes, whose edge lies at a point near k = (0.04, 0.16, −0.08): 19.4 mₑ at 13° from c, 24.1 at 13° from the normal to the bc plane and 54 at 10° from b, with a harmonic mean of 26.9. Their density-of-states mass, that of one band with both spins which would hold as many carriers as all their valleys do, is 15.7 mₑ. At the edge's own wavevector, the next band of its spin lies 0.06 eV lower. Among the states within 0.1 eV of the edge, that vertical distance falls to about 0.01 eV. The other spin's edge lies about 1.11 eV lower.", "HSE06 puts the valence top at Γ, so the holes' masses may differ from these.", "The gap of these bands, 0.65 eV, is well under HSE06's, 3.28, so their edges may be other states than the real ones, or have other shapes.", "The remaining notes are on the crystal's structure and ground state.", "The magnetic order is undecided, since the lowest states are too close to rank with confidence."], "on_the_method": {"known_error": "We have no test on magnets or on bands as narrow as its electrons' and holes', whose masses depend strongly on the functional, and whose real carriers often hop as small polarons."}}, "run_times": {"this_property": ["r²SCAN single point with band energies, 5 runs (16 atoms, 216 k-points, spin-polarised): from 46 s (bands at 2 k-points) to 2.4 min (bands at 320 k-points) on 16 vCPUs, summing to 8.1 min.", "BoltzTraP2, band interpolation and Boltzmann transport (16 atoms, 8 bands, 407 irreducible k-points): 7 s on 4 vCPUs (AMD EPYC).", "Together these used 2.2 vCPU-hours."]}}